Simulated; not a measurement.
{"formula": "Ca2SnBi4", "space_group": "I4/mmm", "property": "orbital make-up of the electronic states", "method": {"name": "r²SCAN+rVV10, with Löwdin's projections of the states", "program": "our DFT code", "known_error": "In our tests on 61 crystals, our DFT code and VASP agreed within 0.05 eV on a centre and 1 point on a share nine times in ten, but another choice of orbitals often changes a share by 10 to 60% of itself, and typically moves a centre by 0.1 eV, or by 0.3 for an early metal's d and 0.7 for a metal's p."}, "notes": ["Our DFT code projects the states on free atoms' orbitals, made orthogonal by Löwdin's method, and our own script averages over energy, so counts and shares are approximate.", "A shell's centre is the mean energy of the middle 80% of its filled states, over all its element's atoms, and its marks are the means around their 10% and 90% points. Its count includes its share of the bonds, so a formally empty shell has one too.", "Energies are from the Fermi level, and states are counted down to −17 eV. A shell may have gaps between its marks, so its centre is a mean and needn't be a level. Weight in a distant band can pull a mark far out, and the centre too.", "Densities of states are of both spins, and are converged to about 5%, except beside narrow peaks and in dips. Those at the Fermi level are averaged over about 0.1 eV, so beside a steep edge they take in its tail.", "The rest of the states lies in shells that aren't named, such as most elements' outer s, or in no orbital, as between the atoms. Most metals' empty p shells aren't projected on, so their neighbours' counts and shares take in part of that weight.", "The empty d shell of Ca is projected on for the shares, and not for the counts.", "The d shell of Ca is wide enough to take in part of the neighbours' states, so its weight at the Fermi level can be too high.", "These states are calculated without spin–orbit coupling, which would split Bi 6p and Sn 5p."], "structure": {"cell": {"a": 6.815, "c": 9.542}, "sites": [["Ca", "4c", 0, 0.5, 0], ["Sn", "2a", 0, 0, 0], ["Bi", "8f", 0.25, 0.25, 0.25]], "relaxed_in": "r²SCAN+rVV10", "starting_structure": "a calculated one from the Alexandria database"}, "values": {"filled_shells": {"Sn 5s": {"electrons_per_atom": 1.8, "centre_eV": -6.9, "lower_mark_eV": -9.2, "upper_mark_eV": -1.8}, "Sn 5p": {"electrons_per_atom": 2.6, "centre_eV": -3.0, "lower_mark_eV": null, "upper_mark_eV": -0.6}, "Bi 6s": {"electrons_per_atom": 1.9, "centre_eV": -10.89, "lower_mark_eV": -12.3, "upper_mark_eV": -6.6}, "Bi 6p": {"electrons_per_atom": 3.6, "centre_eV": -2.5, "lower_mark_eV": -5.5, "upper_mark_eV": -0.7}}, "states_at_the_fermi_level_per_eV_per_atom": 0.45, "mean_states_per_eV_per_atom_in_ranges_from_the_fermi_level": {"−1.5 to 0 eV": 0.5, "−0.3 to 0 eV": 0.45, "0 to 0.3 eV": 0.46, "0 to 1.5 eV": 0.44}, "shares_at_the_fermi_level_percent": {"Bi 6p": 55, "Sn 5p": 20, "Ca 3d": 15, "Bi 6s": 5, "Sn 5s": 1, "the rest": 4}, "states_at_the_fermi_level_per_eV_per_atom_of_its_element": {"Ca 3d": 0.24, "Sn 5s": 0.043, "Sn 5p": 0.62, "Bi 6s": 0.04, "Bi 6p": 0.43}}, "ground_state": {"method": "r²SCAN+rVV10", "program": "our DFT code", "energy_above_hull_meV_per_atom": 81, "magnetic_order": "none"}, "notes_on_the_results": {"notes": ["Part of Sn 5p lies far down, among the s bands, which pull its lower mark down to −8.3 eV, so that isn't given as a value.", "Within 1.5 eV of the Fermi level the density of states, per eV and atom and averaged over about 0.1 eV, is highest (0.62) at −1.40 eV. Within 1.5 eV of the Fermi level it is lowest (0.39) at +1.15 eV."]}, "run_times": {"this_property": ["Our DFT code, r²SCAN+rVV10 single point with density of states, 2 runs (7 atoms, 8×8×8 k-mesh, 14×14×14 k-mesh for the density of states): 23 to 27 s each on 16 vCPUs (AMD EPYC).", "Of these, the runs added for the analysis of the shells (methods run: r²SCAN+rVV10) used 6.1 vCPU-minutes.", "Of these, the runs added for the analysis of the Fermi level (methods run: r²SCAN+rVV10) used 7.2 vCPU-minutes.", "A calculation may also rest on runs that weren't added for it."]}}